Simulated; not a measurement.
{"formula": "LaNiRhSbAs", "space_group": "P4/nmm", "property": "electric field gradients and quadrupole couplings", "method": {"name": "r²SCAN", "program": "our DFT code", "known_error": "In our tests on 74 crystals, none a known magnet or with a U, 83 quadrupole couplings lay typically 10% from the measured ones, but small ones can be far off, and in four salts with nearly degenerate d orbitals Fe's Mössbauer splittings were mostly 1.6 to 3 times too large."}, "notes": ["The gradients are for atoms at rest. Vzz is the tensor's principal value of largest size. A coupling is the size of eQVzz/h, for the isotope's tabulated quadrupole moment Q (Stone, IAEA, INDC(NDS)-0833, 2021).", "Spin–orbit coupling is left out, which can move the gradients at and beside Sb. In our tests it moved some heavy elements' by next to nothing, and Bi's in Bi₂Se₃ by over half.", "The gradient at Ni is less sure than the known error says. In our repeats of gradients over 0.3 × 10²¹ V/m² that passed our other checks, our DFT code's and VASP's sizes differed by over a quarter at 17 of 48 sites of Ni and 12 of 44 of Ir, against 4% of all others.", "The gradients are those of the magnetic state, whose order, uneven filling of the orbitals or slight distortion can give a site a gradient or an asymmetry that the structure's symmetry forbids. Where it makes a site's atoms differ, the largest is given. An NQR line leaves out the hyperfine field of that order, which would split it."], "caution": "Some of these results are doubtful; see the notes after them.", "values": {"sites": {"La": {"Vzz_1e21_V_per_m2": -4.36, "asymmetry": 0.0, "isotope": "139La", "quadrupole_coupling_size_MHz": 21.7, "highest_NQR_line_MHz": 4.65}, "Ni": {"Vzz_1e21_V_per_m2": -0.2, "asymmetry": 0.0, "isotope": "61Ni", "quadrupole_coupling_size_MHz": 0.802, "highest_NQR_line_MHz": 0.401}, "Rh": {"Vzz_1e21_V_per_m2": -4.24, "asymmetry": 0.0}, "Sb": {"Vzz_1e21_V_per_m2": -0.38, "asymmetry": 0.0, "isotope": "121Sb", "quadrupole_coupling_size_MHz": 4.99, "highest_NQR_line_MHz": 1.5}, "As": {"Vzz_1e21_V_per_m2": -8.87, "asymmetry": 0.0, "Vzz_axis": "along c", "isotope": "75As", "quadrupole_coupling_size_MHz": 66.7, "highest_NQR_line_MHz": 33.4}}}, "structure": {"origin_choice": 2, "cell": {"a": 4.41, "c": 9.949}, "sites": [["La", "2c", 0.25, 0.25, 0.2683], ["Ni", "2c", 0.25, 0.25, 0.598], ["Rh", "2a", 0.75, 0.25, 0], ["Sb", "2c", 0.25, 0.25, 0.8547], ["As", "2b", 0.75, 0.25, 0.5]], "relaxed_in": "r²SCAN", "starting_structure": "a calculated one from the Open Quantum Materials Database"}, "ground_state": {"method": "r²SCAN", "program": "our DFT code", "energy_above_hull_meV_per_atom": 0, "magnetic_order": "ferromagnetic", "kind_of_order_is_decided_in_this_method": false}, "notes_on_the_results": {"notes": ["By Löwdin's projections, As's p orbital along the axis of Vzz holds 1.33 electrons, and the two across it 1.18 each on average. These counts move charge from anions to cations, so they compare only between sites with like neighbours, and to about 0.03 electron. In our tests an imbalance of under 0.2 electron followed the gradient poorly.", "At La, Ni, Rh and Sb, a coarser mesh of k-points may change the gradient by up to a quarter, or by 0.04 × 10²¹ V/m² where it is small.", "The remaining notes are on the crystal's structure and ground state.", "The magnetic order is undecided, since the lowest states are too close to rank with confidence. DFT often gives a metal weak moments that the real one lacks, so this one's may not be real."]}, "run_times": {"this_property": ["Our DFT code, r²SCAN single point with electric field gradients, 2 runs (10 atoms, spin-polarised): 60 s (968 k-points) and 94 s (2,028 k-points) on 16 vCPUs (AMD EPYC).", "Our DFT code, r²SCAN single point (10 atoms, 512 k-points, spin-polarised): 44 s on 16 vCPUs (AMD EPYC).", "Together these used 53 vCPU-minutes."]}}